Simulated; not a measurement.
{"formula": "Ba2Mg12Ge7", "space_group": "P-3", "property": "refractive index and optical absorption", "method": {"name": "r²SCAN by independent particles, moved to HSE06's gap, without excitons, local fields, phonons or spin–orbit coupling", "program": "dft", "known_error": "In our tests on 54 crystals with direct gaps over 1.2 eV, it missed the refractive index measured below the gap by 3% on average, while Abbe numbers were about a quarter too high, and absorption near the edge was often only half the measured."}, "caution": "The crystal's structure or ground state is in some doubt; see the notes after the results.", "values": {"refractive_index_at_long_wavelengths": 4.46, "electronic_permittivity": 19.9, "refractive_index_at_589_nm": 5.18, "refractive_index_at_589_nm_by_polarisation": {"across c": 5.18, "along c": 5.19}, "birefringence_at_long_wavelengths": 0.166, "birefringence_at_589_nm": 0.002, "abbe_number": null, "onset_of_direct_absorption_at_1_per_μm_eV": 0.69, "onset_above_band_gap_eV": 0.29, "onset_of_direct_absorption_at_10_per_μm_eV": 1.42, "direct_absorption_at_589_nm_per_μm": 54, "efficiency_of_an_ideal_solar_cell_0.5_μm_thick_by_direct_absorption_percent": 8.5}, "structure": {"cell": {"a": 11.098, "c": 4.438}, "sites": [["Ba", "2d", "1/3", "2/3", 0.2423], ["Mg", "6g", 0.0503, 0.4285, 0.7479], ["Mg", "6g", 0.1099, 0.2535, 0.2403], ["Ge", "1a", 0, 0, 0], ["Ge", "6g", 0.1133, 0.7038, 0.7445]], "relaxed_in": "r²SCAN", "starting_structure": "a calculated one from the Alexandria database"}, "ground_state": {"method": "r²SCAN", "program": "dft", "energy_above_hull_meV_per_atom": 15, "magnetic_order": "none"}, "notes_on_the_results": {"notes": ["Every transition is moved up by 0.09 eV, which makes the least direct gap 0.66 eV, as in HSE06. The band gap in HSE06 is 0.40 eV, and without phonons nothing is absorbed between the two.", "The transition across r²SCAN's least direct gap, at M, is weak: its Kane energy 2|p|²/m is 0.48 eV, as a mean over polarisations (0.38 across c and 0.70 along c). The first transition at that point whose mean Kane energy is 1 eV or more lies 0.76 eV higher.", "The polarisations' onsets lie close together: their spread, from where one reaches 1 per μm to where all do, is 0.05 eV.", "Up to 8 eV, the mean ε₂, smoothed, has a peak of 30 at 2.7 eV.", "Light of 589 nm lies above the direct gap, so the index there is the real part of a complex one, which we haven't tested and which can change fast with the wavelength. The mean index doesn't rise from 656 nm to 486, where it is 5.86 and 4.54, so it has no Abbe number.", "Sunlight (AM1.5G) offers 66.9 mA/cm² above the band gap of 0.40 eV, of which a film 500 nm thick on a mirror, with no reflection at its front, absorbs 59.7 by direct transitions. With only the radiative loss of a perfect absorber with that gap, a film's efficiency would be 8.5%.", "The onsets share the error of HSE06's gap. In our tests on 27 semiconductors to which it gave under 1 eV, HSE06 missed the measured gap by 0.2 eV on average.", "The remaining notes are on the crystal's structure and ground state.", "In r²SCAN, a gap as narrow as this crystal's is often half the real one, or less."]}, "run_times": {"this_property": ["HSE06 single point with band energies (21 atoms, 36 k-points, bands at 3 k-points): 68 s on 16 vCPUs (AMD EPYC).", "r²SCAN single point with independent-particle optics, 2 runs (21 atoms, 81 k-points): 17 s (1 k-point for the optics, 41 empty bands) and 26 min (99 empty bands) on 16 vCPUs (AMD EPYC).", "Together these used 7.3 vCPU-hours."]}}